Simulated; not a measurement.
{"formula": "Y2PtSe", "space_group": "Cmcm", "property": "plasma frequency and Fermi velocity", "method": {"name": "r²SCAN", "program": "The DFT code and BoltzTraP2 26.3.1", "known_error": "In our tests on 28 metals, its plasma frequencies missed the measured ones by 13% in the median and were mostly too high, most of all in the magnets Fe and FeSn, at 1.7 and 2.6 times the measured."}, "notes": ["BoltzTraP2 interpolated the bands from 3653 irreducible k-points. The sums over the Fermi surface are at 300 K, without spin–orbit coupling. The plasma frequency is Drude's, unscreened. All electrons are taken to have one mean free path λ, which isn't calculated. Correlations that make electrons heavier are left out."], "values": {"plasma_frequency_eV": 3.15, "rms_fermi_velocity_1e5_m_per_s": 3.75, "resistivity_times_mean_free_path_1e-16_ohm_m2": 21.3, "lowest_plasma_frequency_eV": 1.78, "highest_plasma_frequency_eV": 3.84, "resistivity_times_mean_free_path_along_best_axis_1e-16_ohm_m2": 16.6, "resistivity_times_mean_free_path_along_worst_axis_1e-16_ohm_m2": 48.4}, "structure": {"cell": {"a": 3.882, "b": 22.58, "c": 4.263}, "sites": [["Y", "4c", 0, 0.0615, 0.25], ["Y", "4c", 0, 0.3246, 0.25], ["Pt", "4c", 0, 0.4529, 0.25], ["Se", "4c", 0, 0.1931, 0.25]], "relaxed_in": "r²SCAN", "starting_structure": "a calculated one from the Alexandria database"}, "ground_state": {"method": "r²SCAN", "program": "dft", "energy_above_hull_meV_per_atom": 22, "magnetic_order": "none"}, "notes_on_the_results": {"notes": ["The plasma frequency is 3.84 eV along a, 3.45 along c and 1.78 along b, with a root mean square of 3.15. On their own k-mesh, these sums have 0.63 states per eV and atom at the Fermi level.", "The resistivity times λ is 16.6 × 10⁻¹⁶ Ω m² along a, 16.8 along c and 48.4 along b, with a harmonic mean of 21.3."]}, "run_times": {"this_property": ["r²SCAN single point with band energies (8 atoms, 240 k-points, bands at 98 k-points): 23 s on 4 vCPUs (AMD EPYC).", "r²SCAN single point with band energies, 10 runs (8 atoms, 240 k-points): from 12 s (bands at 320 k-points) to 33 s (bands at 1,218 k-points) on 16 vCPUs (AMD EPYC), summing to 3.6 min.", "BoltzTraP2, band interpolation and Boltzmann transport, 4 runs (8 atoms, 4 bands): from 3 s (98 irreducible k-points) to 10 s (1,368 irreducible k-points) on 4 vCPUs (Intel Xeon), summing to 22 s.", "BoltzTraP2, band interpolation and Boltzmann transport (8 atoms, 4 bands, 3,653 irreducible k-points): 48 s on 32 vCPUs (AMD EPYC).", "Together these used 86 vCPU-minutes."]}}